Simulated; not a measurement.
{"formula": "CsZrPS5", "space_group": "P-1", "property": "electric field gradients and quadrupole couplings", "method": {"name": "r²SCAN+rVV10", "program": "dft", "known_error": "In our tests on 74 crystals, 83 quadrupole couplings of various elements lay typically 10% from the measured ones, and within 25% four times in five, though small ones can be far off."}, "notes": ["The gradients are for atoms at rest. Vzz is the tensor's principal value of largest size. A coupling is the size of eQVzz/h, for the isotope's tabulated quadrupole moment Q (Stone, IAEA, INDC(NDS)-0833, 2021). A site's number counts its element's sites in the structure's order.", "The remaining notes are on the crystal's structure and ground state.", "The gap in r²SCAN+rVV10 is typically 20 to 30% too narrow, by our tests."], "caution": "The crystal's structure or ground state is in some doubt; see the notes after the results.", "values": {"sites": {"Cs": {"Vzz_1e21_V_per_m2": -2.61, "asymmetry": 0.24, "isotope": "133Cs", "quadrupole_coupling_size_MHz": 0.217, "highest_NQR_line_MHz": 0.046}, "Zr": {"Vzz_1e21_V_per_m2": 3.67, "asymmetry": 0.62, "isotope": "91Zr", "quadrupole_coupling_size_MHz": 15.6, "highest_NQR_line_MHz": 4.4}, "P": {"Vzz_1e21_V_per_m2": -3.04, "asymmetry": 0.65}, "S1": {"Vzz_1e21_V_per_m2": 14.5, "asymmetry": 0.16, "Vzz_axis": "towards a neighbouring P", "isotope": "33S", "quadrupole_coupling_size_MHz": 24.4, "highest_NQR_line_MHz": 12.2}, "S2": {"Vzz_1e21_V_per_m2": 2.26, "asymmetry": 0.06, "Vzz_axis": "at 77° to its shortest bond (to Zr)", "isotope": "33S", "quadrupole_coupling_size_MHz": 3.8, "highest_NQR_line_MHz": 1.9}, "S3": {"Vzz_1e21_V_per_m2": 18.4, "asymmetry": 0.03, "Vzz_axis": "towards a neighbouring P", "isotope": "33S", "quadrupole_coupling_size_MHz": 30.8, "highest_NQR_line_MHz": 15.4}, "S4": {"Vzz_1e21_V_per_m2": 16.4, "asymmetry": 0.25, "Vzz_axis": "towards a neighbouring P", "isotope": "33S", "quadrupole_coupling_size_MHz": 27.4, "highest_NQR_line_MHz": 13.9}, "S5": {"Vzz_1e21_V_per_m2": 16.5, "asymmetry": 0.2, "Vzz_axis": "towards a neighbouring P", "isotope": "33S", "quadrupole_coupling_size_MHz": 27.7, "highest_NQR_line_MHz": 14.0}}}, "structure": {"cell": {"a": 6.633, "b": 7.526, "c": 9.255, "alpha": 104.8, "beta": 97.99, "gamma": 91.69}, "sites": [["Cs", "2i", 0.2369, 0.1729, 0.4858], ["Zr", "2i", -0.002, 0.2271, 0.0012], ["P", "2i", 0.2187, 0.5916, 0.2707], ["S", "2i", 0.0919, 0.446, 0.8227], ["S", "2i", 0.1667, 0.9647, 0.8658], ["S", "2i", 0.2587, 0.6662, 0.4939], ["S", "2i", 0.3388, 0.7857, 0.1784], ["S", "2i", 0.3361, 0.3458, 0.1766]], "relaxed_in": "r²SCAN+rVV10", "starting_structure": "a guess, made by putting other elements into another crystal's structure, and relaxing or resizing it with learned potentials"}, "ground_state": {"method": "r²SCAN+rVV10", "program": "dft", "energy_above_hull_meV_per_atom": 0, "magnetic_order": "none"}, "notes_on_the_results": {"notes": ["By Löwdin's projections, S3's p orbital along the axis of Vzz holds 1.16 electrons, and the two across it 1.69 each on average; S4's p orbital along the axis of Vzz holds 1.20 electrons, and the two across it 1.67 each on average; S5's p orbital along the axis of Vzz holds 1.20 electrons, and the two across it 1.66 each on average. These counts move charge from anions to cations, so they compare only between sites with like neighbours, and to about 0.03 electron. In our tests such counts followed large changes of a gradient, but not always those of about 10%.", "The remaining notes are on the crystal's structure and ground state.", "The crystal's relaxation moved far from the starting structure."]}, "run_times": {"this_property": ["r²SCAN+rVV10 single point with electric field gradients (16 atoms, 96 k-points): 9 s on 16 vCPUs (AMD EPYC).", "r²SCAN+rVV10 single point (16 atoms, 96 k-points): 24 s on 16 vCPUs (Intel Xeon).", "Together these used 8.8 vCPU-minutes."]}}